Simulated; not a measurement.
{"formula": "Y2MgGa9", "space_group": "P4/mmm", "property": "plasma frequency and Fermi velocity", "method": {"name": "r²SCAN", "program": "The DFT code and BoltzTraP2 26.3.1", "known_error": "In our tests on 28 metals, its plasma frequencies missed the measured ones by 13% in the median and were mostly too high, most of all in the magnets Fe and FeSn, at 1.7 and 2.6 times the measured."}, "notes": ["BoltzTraP2 interpolated the bands from 1496 irreducible k-points. The sums over the Fermi surface are at 300 K, without spin–orbit coupling. The plasma frequency is Drude's, unscreened. All electrons are taken to have one mean free path λ, which isn't calculated. Correlations that make electrons heavier are left out."], "structure": {"cell": {"a": 4.219, "c": 12.609}, "sites": [["Y", "2g", 0, 0, 0.328], ["Mg", "1a", 0, 0, 0], ["Ga", "1c", 0.5, 0.5, 0], ["Ga", "2e", 0, 0.5, 0.5], ["Ga", "2h", 0.5, 0.5, 0.3416], ["Ga", "4i", 0, 0.5, 0.1547]], "relaxed_in": "r²SCAN", "starting_structure": "a calculated one from the Alexandria database"}, "values": {"plasma_frequency_eV": 6.34, "rms_fermi_velocity_1e5_m_per_s": 8.66, "resistivity_times_mean_free_path_1e-16_ohm_m2": 11.3, "lowest_plasma_frequency_eV": 5.84, "highest_plasma_frequency_eV": 6.58, "resistivity_times_mean_free_path_along_best_axis_1e-16_ohm_m2": 10.9, "resistivity_times_mean_free_path_along_worst_axis_1e-16_ohm_m2": 12.3}, "ground_state": {"method": "r²SCAN", "program": "dft", "energy_above_hull_meV_per_atom": 75, "magnetic_order": "none"}, "notes_on_the_results": {"notes": ["The plasma frequency is 6.58 eV in the ab plane and 5.84 along c, with a root mean square of 6.34. On their own k-mesh, these sums have 0.38 states per eV and atom at the Fermi level.", "The resistivity times λ is 10.9 × 10⁻¹⁶ Ω m² in the ab plane and 12.3 along c, with a harmonic mean of 11.3."]}, "run_times": {"this_property": ["r²SCAN single point with band energies (12 atoms, 196 k-points, bands at 45 k-points): 19 s on 4 vCPUs (AMD EPYC).", "r²SCAN single point with band energies, 8 runs (12 atoms, 196 k-points): from 11 s (bands at 234 k-points) to 44 s (bands at 1,496 k-points) on 16 vCPUs (AMD EPYC), summing to 2.9 min.", "BoltzTraP2, band interpolation and Boltzmann transport, 5 runs (12 atoms, 7 bands): from 8 s (45 irreducible k-points) to 29 s (1,496 irreducible k-points) on 4 vCPUs (AMD EPYC), summing to 78 s.", "Together these used 53 vCPU-minutes."]}}